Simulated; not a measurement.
{"formula": "Ba2PtHfO6", "space_group": "Fm-3m", "property": "refractive index and optical absorption", "method": {"name": "r²SCAN by independent particles, moved to HSE06's gap, without excitons, local fields, phonons or spin–orbit coupling", "program": "dft", "known_error": "In our tests on 54 crystals with direct gaps over 1.2 eV, it missed the refractive index measured below the gap by 3% on average, while Abbe numbers were about a quarter too high, and absorption near the edge was often only half the measured."}, "notes": ["If p, d or f levels of Pt form a band edge, spin–orbit coupling mixes them, which can brighten a weak or forbidden transition, though not one that parity forbids.", "If this gap lies between the filled and the empty d levels of Pt, excitations within that shell can absorb light far below it.", "The onsets share the error of HSE06's gap. We have no test on such crystals, and in our tests on nine compounds of Pd, Pt or Ir without moments, none an oxide, fluoride or chloride, HSE06 missed the measured gap by 0.3 eV on average, either way.", "The remaining notes are on the crystal's structure and ground state.", "In our tests on compounds of Rh, Ir, Pd, Pt or Au with oxygen or a halogen, the gap in r²SCAN was typically 30 to 50% narrower than HSE06's, which may itself be too wide.", "With spin–orbit coupling a gap in r²SCAN is usually too narrow, so it needn't be nearer the real one than the gap without."], "caution": "Some of these results are doubtful; see the notes after them.", "structure": {"cell": {"a": 8.187}, "sites": [["Ba", "8c", 0.25, 0.25, 0.25], ["Pt", "4a", 0, 0, 0], ["Hf", "4b", 0.5, 0.5, 0.5], ["O", "24e", 0.2474, 0, 0]], "relaxed_in": "r²SCAN", "starting_structure": "a calculated one from the Alexandria database"}, "values": {"refractive_index_at_long_wavelengths": 2.2, "electronic_permittivity": 4.84, "refractive_index_at_589_nm": 2.26, "abbe_number": 27, "onset_of_direct_absorption_at_1_per_μm_eV": 3.71, "onset_above_band_gap_eV": 0.26, "onset_of_direct_absorption_at_10_per_μm_eV": 4.53, "direct_absorption_at_589_nm_per_μm": 0, "efficiency_of_an_ideal_solar_cell_0.5_μm_thick_by_direct_absorption_percent": 0.7}, "ground_state": {"method": "r²SCAN", "program": "dft", "energy_above_hull_meV_per_atom": 0, "magnetic_order": "none"}, "notes_on_the_results": {"notes": ["Every transition is moved up by 1.34 eV, which makes the least direct gap 3.46 eV, as in HSE06. That is also its band gap.", "The transition across r²SCAN's least direct gap, at X, is forbidden or nearly so: its Kane energy 2|p|²/m is under 0.01 eV. The first transition at that point whose mean Kane energy is 1 eV or more lies 1.76 eV higher.", "Up to 10 eV, the mean ε₂, smoothed, has peaks of 5.1 at 6.3 eV, 7.7 at 7.1 eV and 6.7 at 8.4 eV.", "Spin–orbit coupling, which is left out, narrows the least direct gap by 0.07 eV, and may move the onsets by as much."]}, "run_times": {"this_property": ["HSE06 single point (10 atoms, 4×4×4 k-mesh): 16 s on 16 vCPUs (AMD EPYC).", "r²SCAN single point with independent-particle optics, 2 runs (10 atoms, 5×5×5 k-mesh): 7 s (1 k-point for the optics, 35 empty bands) and 72 s (51 empty bands) on 4 vCPUs (AMD EPYC).", "Together these used 9.5 vCPU-minutes."]}}